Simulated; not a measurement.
{"formula": "Sc3Cu4Zn2", "space_group": "C2/m", "property": "relaxed structure and formation energy", "method": {"name": "r²SCAN", "program": "dft", "known_error": "On alloys and other crystals with few anions or none in our tests, it missed measured formation enthalpies by 0.05 eV per atom and volumes by 1.5% on average. Its competing phases and elements may have used any of our builds. Put on one zero, their energies agreed within 0.13 meV per atom in nine of ten, but about one magnetic run in fifty ended in another state."}, "notes": ["A learned potential took the relaxation's first steps, and DFT finished it. No distortion of lower symmetry was looked for, except any that an order of spins or orbitals brings, so the crystal may be unstable against one.", "The hull is built from a list of measured and predicted phases of these elements, in the same method. Most of those were relaxed by a learned potential and then loosely by DFT, which in a few left the potential's cell as it was.", "In our tests the cohesive energies of 22 transition metals missed by 0.4 eV per atom on average, and a compound carries its elements' errors in proportion.", "The states at the Fermi level are averaged over about 0.1 eV.", "A label such as Sc1 counts that element's sites, in the structure's order.", "The formation energy is relative to hcp Sc (ferromagnetic in r²SCAN, unlike the real metal; the moments lower that metal by about 40 meV per Sc atom), fcc Cu and hcp Zn.", "Our list of phases has no other structure of this formula, so none was compared."], "structure": {"cell": {"a": 8.78, "b": 4.182, "c": 7.974, "beta": 97.94}, "sites": [["Sc", "2a", 0, 0, 0], ["Sc", "4i", 0.3706, 0, 0.6154], ["Cu", "4i", 0.0699, 0, 0.6423], ["Cu", "4i", 0.2847, 0, 0.9224], ["Zn", "4i", 0.3042, 0, 0.2355]], "relaxed_in": "r²SCAN", "before_relaxation": {"source": "a calculated one from the Alexandria database", "space_group": "C2/m", "cell": {"a": 8.76, "b": 4.244, "c": 8.057, "beta": 97.04}, "sites": [["Sc", "2a", 0, 0, 0], ["Sc", "4i", 0.3686, 0, 0.6125], ["Cu", "4i", 0.0662, 0, 0.6441], ["Cu", "4i", 0.2894, 0, 0.9221], ["Zn", "4i", 0.3057, 0, 0.2362]]}}, "values": {"formation_energy_eV_per_atom": -0.246, "energy_above_hull_meV_per_atom": 61, "cohesive_energy_eV_per_atom": 3.65, "band_gap_eV": 0.0, "states_at_fermi_level_per_eV_per_atom": 0.63, "unenhanced_sommerfeld_coefficient_mJ_per_K2_per_mol_of_atoms": 1.5, "density_g_per_cm3": 5.95, "volume_Å3_per_atom": 16.11, "magnetic_order": "none", "dimensions_of_bonding": 3, "is_polar": false, "nearest_neighbours_Å": {"Cu–Cu": 2.43, "Cu–Zn": 2.48, "Sc–Cu": 2.66}, "neighbours": {"Sc1": "8 Cu (2 at 2.66, 4 at 2.83 and 2 at 3.00 Å) and 2 Zn at 3.05 Å", "Sc2": "6 Cu at 2.66 to 3.03 Å, 4 Zn (3 at 2.94 and 1 at 3.00 Å) and 3 Sc (1 at 3.12 and 2 at 3.34 Å)", "Cu1": "2 Cu at 2.43 and 2.72 Å, 2 Zn at 2.50 Å and 6 Sc at 2.68 to 3.03 Å", "Cu2": "3 Zn (1 at 2.48 and 2 at 2.51 Å), 3 Cu (2 at 2.55 and 1 at 2.72 Å) and 4 Sc (2 at 2.66 and 2 at 2.83 Å)", "Zn": "5 Cu (1 at 2.48, 2 at 2.50 and 2 at 2.51 Å) and 5 Sc (3 at 2.94, 1 at 3.00 and 1 at 3.05 Å)"}, "lowest_mixture_of_other_formulas": [{"formula": "ScCuZn", "space_group": "P-62m", "share_of_atoms": 0.667, "formation_energy_eV_per_atom": -0.338, "structure_is_from": "OQMD"}, {"formula": "ScCu2", "space_group": "I4/mmm", "share_of_atoms": 0.333, "formation_energy_eV_per_atom": -0.245, "structure_is_from": "the Materials Project"}], "energy_above_that_mixture_meV_per_atom": 61}, "notes_on_the_results": {"notes": ["No lower state came from starting with parallel or opposed spins."]}, "run_times": {"relaxation_and_ground_state": ["The learned potential PET-MAD, first guess at the structure, which DFT may not use (9 atoms): 7 s on 4 vCPUs (AMD EPYC).", "r²SCAN single point, 3 runs (9 atoms): from 18 s (240 k-points, light settings) to 22 s (72 k-points, spin-polarised) on 4 vCPUs (Intel Xeon), summing to 61 s.", "r²SCAN single point, 9 runs: from 10 s (9 atoms, 240 k-points, spin-polarised, light settings) to 28 s (18 atoms, 144 k-points, spin-polarised, light settings) on 16 vCPUs (Intel Xeon), summing to 2.5 min.", "r²SCAN relaxation (9 atoms, 300 k-points, 6 steps): 15 s on 16 vCPUs (Intel Xeon).", "r²SCAN single point with band energies (9 atoms, 300 k-points, bands at 432 k-points): 22 s on 16 vCPUs (Intel Xeon).", "Together these used 54 vCPU-minutes."]}}